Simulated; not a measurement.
{"subject": "Diffusion of one Cu adatom at an A step (with a square microfacet), with Ru in every second site of its edge, of Cu(111)", "series": ["Cu adatoms at an A step (with a square microfacet) of Cu(111), with a solute in its edge, in which the solute changes"], "substrate": "The cell has Cu₇₈Ru₂ and one adatom, in 10.08 × 10.39 Å at 90°, and is 23.7 Å high. It was cut from the fcc crystal (a = 3.564 Å in PBEsol), with close-packed rows along x, and its lowest 40 atoms are held. The slab is the vicinal (3 2 2) face, whose straight steps have no kinks and lie only four or five rows apart. The added element's arrangement is a chosen model, and wasn't compared with others, such as mixed, clustered or misfitted ones. In PBEsol the slab's moments of over 0.3 μB are all parallel. The clean slab was relaxed in each semilocal method, also from one random shake, which found nothing lower by over 0.02 eV. No other reconstruction was tried, whatever the real face does.", "method": {"PBEsol": "Plane-wave PAW in the DFT code, with a cutoff of 420 eV (the middle of a smooth one), 3 × 3 k-points centred on Γ, Gaussian smearing of 0.15 eV extrapolated to zero, and a dipole correction. Spin is collinear, with a free moment. Each site and saddle is converged to 0.03 eV/Å on DFT's own forces, and each saddle's DFT curvature along its path is negative or nearly zero, unless a doubt says otherwise. Forces had an SCF tolerance of 1e-6 eV an atom, which is looser than the default. Each energy had the default, and the program's search for lower electronic states. In a magnetic slab that search keeps the order of the slab's moments.", "r²SCAN+rVV10": "Converged in the same way at its own lattice constant (-0.1%), with a cutoff of 450 eV. Its points began at PBEsol's, and it had no search of its own for other sites or paths.", "RPBE": "Converged in the same way at its own lattice constant (+3.1%), with a cutoff of 420 eV. Its points began at PBEsol's, and it had no search of its own for other sites or paths.", "search": "The learned potential PET-MAD-S v1.6.0, corrected to this case's 33 PBEsol points, proposed the structures. From 25 unlike places it found 8 sites and traced 7 paths between sites, and 6 exchanges with one surface atom, of which DFT followed the lowest if it came within about 0.6 eV of the hops. Every energy here is DFT's, but which sites a saddle joins, and the stability of each point in other directions, rest on that corrected potential.", "left_out": "The energies have no zero-point or thermal part, and no spin–orbit coupling. The cell is neutral, and the surface has no defects but those named."}, "known_errors": ["Against 5 measured barriers along steps, r²SCAN+rVV10's median error is 35% (0.27 eV), and against 10 measured Ehrlich–Schwoebel barriers it is 0.15 eV (120% of their mean size), with 0.68 eV the worst. PBEsol's are 39% and 136%, and RPBE's 30% and 98%. Always guessing the median measured value would err by 18% and 0.05 eV (44%), so both miss our marks. It was noticed afterwards that one measured descent probably counts from a trap at the step's brink. Counted so, r²SCAN+rVV10's median error falls to 0.10 eV (85%), which still misses. Real steps have kinks, at which descent can be easier. On flat faces, mostly of metals, r²SCAN+rVV10's barriers have a median error of 26% against 87 measurements, which misses our mark of 20%.", "Against 26 measured adsorption energies of metal atoms, nearly all on metals, r²SCAN+rVV10's median error is 26% (0.53 eV; always guessing the measured median gives 15%), and it binds too strongly in 21. That misses our mark of 10%.", "A harder search from other starts, begun on another potential, was made for 7 random cases of this sort (1 slower one had not ended, and may do worse). It changed none of 27 barriers by over 0.03 eV, and 1 more had a value in only one of the searches. Rearranged structures are only met by chance, and it met one over 0.1 eV below the usual search's lowest in none of those cases.", "In 4 random cases at steps, one more layer with a finer k-mesh and more vacuum changed barriers by a mean of 0.02 eV (4% of their mean size) and at most 0.05 eV, and adsorption energies by a mean of 0.01 eV (1% or less of their mean size) and at most 0.01 eV. It changed one case's Ehrlich–Schwoebel barriers by more, from +0.09 to -0.06 eV by a hop, and from -0.07 to -0.16 by exchange. Wider terraces weren't tried. "], "meanings": "An adsorption energy is from the clean slab and the free atom, and is negative where the atom binds. The terrace's hop runs along the step, between the first and second rows behind the edge's own. A barrier for descending counts from the lowest site at the brink, or from the terrace's if the brink has none. An Ehrlich–Schwoebel barrier is the descent's saddle less that of the terrace's hop. In an exchange the adatom takes the place of an atom of the edge, and pushes it out to the step's foot. Exchange on the terrace and along the foot isn't covered, though on some (100) faces it is the terrace's easier move.", "energies_eV": {"barrier for hopping on the terrace": {"PBEsol": 0.094, "r²SCAN+rVV10": 0.098, "RPBE": 0.087}, "barrier for hopping along the step's foot": {"PBEsol": 0.45, "r²SCAN+rVV10": 0.361, "RPBE": 0.392}, "barrier for descending by a hop": {"PBEsol": 0.4, "r²SCAN+rVV10": 0.446, "RPBE": 0.301}, "Ehrlich–Schwoebel barrier, by a hop": {"PBEsol": 0.137, "r²SCAN+rVV10": 0.281, "RPBE": 0.052}, "barrier for descending by exchange": {"PBEsol": 0.145, "r²SCAN+rVV10": 0.064, "RPBE": 0.156}, "Ehrlich–Schwoebel barrier, by exchange": {"PBEsol": -0.118, "r²SCAN+rVV10": -0.102, "RPBE": -0.093}, "energy at the step's foot, from the terrace": {"PBEsol": -0.959, "r²SCAN+rVV10": -0.826, "RPBE": -0.723}, "adsorption energy at the step's foot": {"PBEsol": -4.015, "r²SCAN+rVV10": -3.981, "RPBE": -2.997}}, "agreement_between_methods": ["The barrier for hopping along the step's foot spans 0.089 eV among these 3 methods, or 22% of their mean size.", "The adsorption energy at the step's foot spans 1.018 eV among these 3 methods, or 28% of their mean size.", "Of descent by a hop and descent by exchange, descent by exchange is lower in PBEsol, r²SCAN+rVV10 and RPBE.", "They agree on the sign of each energy that more than one of them gives."], "rates_per_second": {"about": "At 25, 100, 250 and 400 °C, for crossing one copy of that saddle from the site that its barrier counts from, by transition-state theory with no tunnelling or recrossing. Every method takes PBEsol's prefactors, which treat the adatom alone, on a held slab, as a quantum harmonic oscillator. The prefactors haven't been checked against measurements, and an error of 0.1 eV in a barrier changes a rate 49-fold at 25 °C and 5.6-fold at 400 °C.", "hopping on the terrace": {"prefactor": "2.0e12, 1.9e12, 1.9e12, 1.9e12 (from vibrations of 2.3, 3.1 and 5.8 THz at the site, and 3.6 and 5.8 THz across the saddle)", "note": "The barrier is under 3 kT from 100 °C in PBEsol and RPBE, and from 250 °C in r²SCAN+rVV10. The motion is then no longer by separate hops, and the rate is only a scale.", "PBEsol": "5.0e10, 1.0e11, 2.4e11, 3.9e11", "r²SCAN+rVV10": "4.3e10, 9.3e10, 2.2e11, 3.6e11", "RPBE": "6.6e10, 1.3e11, 2.8e11, 4.3e11", "fastest_over_slowest": "1.5, 1.4, 1.3, 1.2"}, "hopping along the step's foot": {"prefactor": "4.3e12, 4.2e12, 4.2e12, 4.2e12 (from vibrations of 3.5, 4.6 and 5.1 THz at the site, and 3.4 and 5.8 THz across the saddle)", "PBEsol": "1.1e5, 3.6e6, 2.0e8, 1.8e9", "r²SCAN+rVV10": "3.4e6, 5.7e7, 1.4e9, 8.4e9", "RPBE": "1.0e6, 2.2e7, 7.1e8, 4.9e9", "fastest_over_slowest": "32, 16, 7.2, 4.6"}, "descending by a hop": {"prefactor": "2.1e12, 2.1e12, 2.1e12, 2.1e12 (from vibrations of 2.3, 2.9 and 6.0 THz at the site, and 3.3 and 5.9 THz across the saddle)", "PBEsol": "3.6e5, 8.3e6, 2.9e8, 2.1e9", "r²SCAN+rVV10": "6.0e4, 2.0e6, 1.1e8, 9.5e8", "RPBE": "1.7e7, 1.8e8, 2.6e9, 1.2e10", "fastest_over_slowest": "2.8e2, 91, 25, 12"}, "descending by exchange": {"prefactor": "2.0e12, 1.9e12, 1.9e12, 1.9e12 (assumed to be that for hopping on the terrace, so these rates may be tenfold off or more)", "note": "The barrier is under 3 kT from 25 °C in r²SCAN+rVV10, and from 400 °C in PBEsol and RPBE. The motion is then no longer by separate hops, and the rate is only a scale.", "PBEsol": "6.9e9, 2.1e10, 7.8e10, 1.6e11", "r²SCAN+rVV10": "1.6e11, 2.7e11, 4.7e11, 6.5e11", "RPBE": "4.5e9, 1.5e10, 6.1e10, 1.3e11", "fastest_over_slowest": "36, 17, 7.7, 4.9"}}, "sites_and_saddles_in_PBEsol": {"terrace site": {"nearest_neighbours_A": "1 Cu at 2.32, 1 Cu at 2.33, 1 Cu at 2.39", "distance_beyond_the_edge's_row_A": -3.71, "height_over_the_edge's_row_A": 1.83, "most_displaced_atom_of_the_slab": "Cu, by 0.06 Å", "adatom's_Bader_charge_e": 0.06, "adatom's_Hirshfeld_moment_muB_along_the_top_layer's": 0.01, "change_in_the_work_function_eV": -0.29, "atoms_around_the_adatom_A": "Cu 0.00 0.00 0.00; Cu 1.27 0.19 -1.93; Cu -1.33 0.18 -1.91; Cu -0.04 -1.94 -1.40; Cu -0.03 2.28 -2.24; Cu 2.49 -1.93 -1.42; Cu -2.55 -1.93 -1.43; Cu -0.03 0.47 -4.04; Cu 2.51 2.30 -2.30; Cu -2.55 2.30 -2.30; Cu 1.23 -1.68 -3.60; Cu -1.29 -1.68 -3.59"}, "saddle on the terrace": {"energy_over_the_terrace_site_eV": 0.094, "nearest_neighbours_A": "2 Cu at 2.29, 1 Cu at 2.65", "distance_beyond_the_edge's_row_A": -3.14, "height_over_the_edge's_row_A": 1.82, "most_displaced_atom_of_the_slab": "Cu, by 0.12 Å", "adatom's_Bader_charge_e": 0.06, "adatom's_Hirshfeld_moment_muB_along_the_top_layer's": 0.0, "change_in_the_work_function_eV": -0.29, "adatom's_rough_share_of_the_motion_along_the_path": 0.97, "atoms_around_the_adatom_A": "Cu 0.00 0.00 0.00; Cu -0.61 0.77 -2.07; Cu 0.74 -1.46 -1.60; Cu -1.77 -1.34 -1.46; Cu 1.90 0.71 -1.90; Cu -3.10 0.75 -1.98; Cu 0.68 2.85 -2.39; Ru -0.56 -3.57 -1.15; Cu 3.23 -1.40 -1.54; Cu -0.57 -1.12 -3.71; Cu -1.85 2.87 -2.41; Cu 1.98 -3.50 -1.15"}, "site at the brink": {"energy_over_the_terrace_site_eV": -0.17, "nearest_neighbours_A": "2 Cu at 2.39, 1 Ru at 2.40", "distance_beyond_the_edge's_row_A": -1.27, "height_over_the_edge's_row_A": 1.87, "most_displaced_atom_of_the_slab": "Ru, by 0.06 Å", "adatom's_Bader_charge_e": 0.06, "adatom's_Hirshfeld_moment_muB_along_the_top_layer's": 0.01, "change_in_the_work_function_eV": -0.26, "atoms_around_the_adatom_A": "Cu 0.00 0.00 0.00; Cu 1.27 0.45 -1.97; Cu -1.28 0.45 -1.97; Ru 0.00 -1.77 -1.62; Cu 2.51 -1.60 -1.54; Cu -2.51 -1.60 -1.54; Cu 0.00 2.55 -2.39; Cu 0.00 0.71 -4.11; Cu 1.27 -1.45 -3.71; Cu -1.27 -1.45 -3.71"}, "saddle of the descent by a hop": {"energy_over_the_terrace_site_eV": 0.23, "nearest_neighbours_A": "1 Cu at 2.32, 1 Ru at 2.37", "distance_beyond_the_edge's_row_A": 0.96, "height_over_the_edge's_row_A": 1.72, "most_displaced_atom_of_the_slab": "Cu, by 0.05 Å", "adatom's_Bader_charge_e": 0.04, "adatom's_Hirshfeld_moment_muB_along_the_top_layer's": 0.01, "change_in_the_work_function_eV": -0.26, "adatom's_rough_share_of_the_motion_along_the_path": 0.97, "atoms_around_the_adatom_A": "Cu 0.00 0.00 0.00; Cu -1.25 0.59 -1.87; Ru 1.33 0.51 -1.89; Cu 0.06 2.64 -2.24; Cu -1.20 -1.38 -3.45; Cu 1.32 -1.38 -3.49; Cu 0.05 0.76 -4.00"}, "saddle of the descent by exchange": {"energy_over_the_terrace_site_eV": -0.025, "nearest_neighbours_A": "1 Cu at 2.27, 1 Cu at 2.35, 1 Cu at 2.44, 1 Ru at 2.75", "distance_beyond_the_edge's_row_A": -0.8, "height_over_the_edge's_row_A": 1.52, "most_displaced_atom_of_the_slab": "Cu, by 0.70 Å", "adatom's_Bader_charge_e": 0.02, "adatom's_Hirshfeld_moment_muB_along_the_top_layer's": -0.01, "change_in_the_work_function_eV": -0.18, "adatom's_rough_share_of_the_motion_along_the_path": 0.4, "atoms_around_the_adatom_A": "Cu 0.00 0.00 0.00; Cu 0.25 -1.78 -1.39; Cu -1.10 1.10 -1.77; Cu 1.42 1.02 -1.70; Ru -2.23 -1.02 -1.25; Ru 2.68 -1.06 -1.26; Cu -1.04 -0.91 -3.42; Cu 0.19 3.13 -2.17; Cu 1.43 -0.92 -3.42; Cu 0.19 1.25 -3.88; Cu -3.61 1.04 -1.71"}, "site at the step's foot": {"energy_over_the_terrace_site_eV": -0.959, "nearest_neighbours_A": "1 Cu at 2.37, 1 Cu at 2.43, 2 Cu at 2.47, 1 Ru at 2.49", "distance_beyond_the_edge's_row_A": 2.2, "height_over_the_edge's_row_A": -0.09, "most_displaced_atom_of_the_slab": "Cu, by 0.10 Å", "adatom's_Bader_charge_e": 0.03, "adatom's_Hirshfeld_moment_muB_along_the_top_layer's": 0.0, "change_in_the_work_function_eV": -0.04, "atoms_around_the_adatom_A": "Cu 0.00 0.00 0.00; Cu -1.27 0.20 -1.99; Cu 1.34 0.19 -2.02; Cu 0.05 -1.93 -1.55; Cu -1.21 2.13 -0.31; Ru 1.33 2.07 -0.36; Cu 0.04 2.35 -2.47; Cu -2.47 -1.93 -1.56; Cu 2.56 -1.93 -1.57"}, "saddle along the step's foot": {"energy_over_the_terrace_site_eV": -0.509, "nearest_neighbours_A": "1 Cu at 2.26, 1 Cu at 2.44, 2 Cu at 2.57", "distance_beyond_the_edge's_row_A": 2.5, "height_over_the_edge's_row_A": -0.1, "most_displaced_atom_of_the_slab": "Cu, by 0.23 Å", "adatom's_Bader_charge_e": 0.05, "adatom's_Hirshfeld_moment_muB_along_the_top_layer's": 0.0, "change_in_the_work_function_eV": -0.1, "adatom's_rough_share_of_the_motion_along_the_path": 0.95, "atoms_around_the_adatom_A": "Cu 0.00 0.00 0.00; Cu 0.00 0.54 -2.19; Cu 0.00 2.41 -0.38; Cu -1.24 -1.62 -1.56; Cu 1.24 -1.62 -1.56; Cu -2.52 0.47 -2.02; Cu 2.52 0.47 -2.02; Ru -2.50 2.31 -0.40; Ru 2.51 2.31 -0.40; Cu -1.26 2.65 -2.53; Cu 1.27 2.65 -2.53; Cu 0.00 -3.76 -1.20; Cu 0.00 -1.33 -3.80"}}, "clean_surface": {"work_function_eV": {"PBEsol": 4.83, "r²SCAN+rVV10": 4.76, "RPBE": 4.5}, "largest_Hirshfeld_moment_of_an_atom_muB": {"PBEsol": 0.52, "r²SCAN+rVV10": 1.68, "RPBE": 1.23}}, "free_atom": {"moment_muB": {"PBEsol": 1.0, "r²SCAN+rVV10": 1.0, "RPBE": 1.0}}, "run_times": ["r²SCAN+rVV10 relaxation of a bulk metal in the DFT code (1 atoms): 8 s on 8 vCPUs (AMD EPYC).", "r²SCAN+rVV10 relaxation of a clean slab (80 atoms): 987 s on 16 vCPUs (AMD EPYC).", "PBEsol relaxation of a bulk metal in the DFT code (1 atoms): 7 s on 8 vCPUs (AMD EPYC).", "PBEsol relaxation of a clean slab, 2 runs (80 atoms): 182 to 770 s each on 16 vCPUs (AMD EPYC, Intel Xeon).", "search for sites and paths on the learned potential PET-MAD-S v1.6.0 (81 atoms): 470 s on 8 vCPUs (Intel Xeon).", "PBEsol single points that steer the search in the DFT code, 9 runs (81 atoms): 239 to 795 s each on 16 vCPUs (AMD EPYC).", "search for sites and paths on the learned potential PET-MAD-S v1.6.0, corrected to the DFT points so far, 3 runs (81 atoms): 373 to 857 s each on 8 vCPUs (AMD EPYC, Intel Xeon).", "PBEsol points that settle a minimum, and its search for lower states, in the DFT code, 4 runs (81 atoms): 381 to 1,241 s each on 16 vCPUs (AMD EPYC, Intel Xeon).", "PBEsol points that settle a saddle, and its search for lower states, in the DFT code, 5 runs (81 atoms): 558 to 2,711 s each on 16 vCPUs (AMD EPYC, Intel Xeon).", "PBEsol single point of a clean slab, with the search for lower states, in the DFT code (80 atoms): 948 s on 16 vCPUs (AMD EPYC).", "PBEsol states of a free atom in the DFT code (1 atoms): 11 s on 8 vCPUs (AMD EPYC).", "PBEsol single points for the adatom's vibrations in the DFT code, 6 runs (81 atoms): 173 to 562 s each on 16 vCPUs (AMD EPYC, Intel Xeon).", "r²SCAN+rVV10 single point of a clean slab, with the search for lower states, in the DFT code (80 atoms): 1,227 s on 16 vCPUs (AMD EPYC).", "r²SCAN+rVV10 states of a free atom in the DFT code (1 atoms): 31 s on 8 vCPUs (AMD EPYC).", "r²SCAN+rVV10 points that settle a minimum, and its search for lower states, in the DFT code, 3 runs (81 atoms): 537 to 1,191 s each on 16 vCPUs (AMD EPYC, Intel Xeon).", "r²SCAN+rVV10 points that settle a saddle, and its search for lower states, in the DFT code, 5 runs (81 atoms): 592 to 3,938 s each on 16 vCPUs (AMD EPYC, Intel Xeon).", "RPBE relaxation of a bulk metal in the DFT code (1 atoms): 6 s on 8 vCPUs (AMD EPYC).", "RPBE relaxation of a clean slab, 2 runs (80 atoms): 113 to 629 s each on 16 vCPUs (AMD EPYC).", "RPBE single point of a clean slab, with the search for lower states, in the DFT code (80 atoms): 742 s on 16 vCPUs (AMD EPYC).", "RPBE states of a free atom in the DFT code (1 atoms): 11 s on 8 vCPUs (AMD EPYC).", "RPBE points that settle a minimum, and its search for lower states, in the DFT code, 3 runs (81 atoms): 364 to 453 s each on 16 vCPUs (AMD EPYC, Intel Xeon).", "RPBE points that settle a saddle, and its search for lower states, in the DFT code, 5 runs (81 atoms): 383 to 2,252 s each on 16 vCPUs (AMD EPYC, Intel Xeon)."]}